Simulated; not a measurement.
{"formula": "Sr3V5S11", "space_group": "C2/c", "property": "magnetic ground state among collinear orders", "method": {"name": "r²SCAN", "program": "dft", "known_error": "On insulators without a U in our tests, it told rightly whether a magnet has a net moment or is an antiferromagnet in 124 of 135, missed measured ordered moments by 0.4 μB on average, and gave an order to 9 of 22 that really have none. Its competing phases and elements may have used any of our builds. Put on one zero, their energies agreed within 0.13 meV per atom in nine of ten, but about one magnetic run in fifty ended in another state."}, "notes": ["The moments are spins alone, and a site's is that within a sphere whose radius is about 0.4 of its atom's shortest bond.", "A label such as V1 counts that element's sites, in the structure's order."], "caution": "Some of these results are doubtful; see the notes after them.", "values": {"magnetic_order": "ferrimagnetic", "kind_of_order_is_decided_in_this_method": false, "net_moment_μB_per_formula_unit": 7.0, "magnetisation_T": 0.21, "site_moments_μB": {"V1": -1.28, "V2": 1.48, "V3": 1.53, "V4": 1.69, "V5": 1.49, "V6": 1.43, "S3": -0.07, "S5": -0.07, "S6": -0.08, "S7": -0.05, "S8": -0.05, "S9": -0.06, "S10": -0.03, "S11": -0.06, "S12": -0.05}, "list_of_orders": [{"order": "the ground state's order (spins opposed in none of the V2–V4 pairs at 2.85 Å, none of the V4–V5 pairs at 3.02 Å, all of the V1–V6 pairs at 3.11 Å, none of the V5–V6 pairs at 3.15 Å, none of the V3–V6 pairs at 3.19 Å, none of the V3–V4 pairs at 4.44 Å, none of the V4–V5 pairs at 4.44 Å and none of the V3–V4 pairs at 4.54 Å)", "energy_meV_per_magnetic_atom": -0.6}, {"order": "spins opposed in none of the V2–V4 pairs at 2.85 Å, none of the V4–V5 pairs at 3.02 Å, none of the V1–V6 pairs at 3.11 Å, none of the V5–V6 pairs at 3.15 Å, all of the V3–V6 pairs at 3.19 Å, all of the V3–V4 pairs at 4.44 Å, none of the V4–V5 pairs at 4.44 Å and all of the V3–V4 pairs at 4.54 Å", "energy_meV_per_magnetic_atom": 0}, {"order": "spins opposed in none of the V2–V4 pairs at 2.85 Å, none of the V4–V5 pairs at 3.02 Å, none of the V1–V6 pairs at 3.11 Å, none of the V5–V6 pairs at 3.15 Å, half of the V3–V6 pairs at 3.19 Å, half of the V3–V4 pairs at 4.44 Å, none of the V4–V5 pairs at 4.44 Å and half of the V3–V4 pairs at 4.54 Å", "energy_meV_per_magnetic_atom": 2.3}, {"order": "spins opposed in all of the V2–V4 pairs at 2.85 Å, none of the V4–V5 pairs at 3.02 Å, all of the V1–V6 pairs at 3.11 Å, none of the V5–V6 pairs at 3.15 Å, none of the V3–V6 pairs at 3.19 Å, none of the V3–V4 pairs at 4.44 Å, none of the V4–V5 pairs at 4.44 Å and none of the V3–V4 pairs at 4.54 Å", "energy_meV_per_magnetic_atom": 20}]}, "structure": {"cell": {"a": 8.781, "b": 15.406, "c": 23.147, "beta": 99.35}, "sites": [["Sr", "8f", 0.0715, 0.1808, 0.6779], ["Sr", "8f", 0.1698, 0.4803, 0.678], ["Sr", "8f", 0.1702, 0.1264, 0.1783], ["V", "4c", 0.25, 0.25, 0], ["V", "4e", 0, 0.3204, 0.25], ["V", "8f", 0.0311, 0.0984, 0.4983], ["V", "8f", 0.0524, 0.3239, 0.3742], ["V", "8f", 0.1017, 0.3292, 0.5076], ["V", "8f", 0.1859, 0.4457, 0.9973], ["S", "4e", 0, 0.6534, 0.25], ["S", "4e", 0, 0.9902, 0.25], ["S", "8f", 0.0105, 0.4424, 0.4424], ["S", "8f", 0.0546, 0.2266, 0.058], ["S", "8f", 0.0803, 0.3402, 0.9289], ["S", "8f", 0.1357, 0.0128, 0.0649], ["S", "8f", 0.1358, 0.2121, 0.3136], ["S", "8f", 0.14, 0.4295, 0.3126], ["S", "8f", 0.1483, 0.1342, 0.9372], ["S", "8f", 0.1961, 0.3238, 0.1856], ["S", "8f", 0.2084, 0.1995, 0.5573], ["S", "8f", 0.2262, 0.0718, 0.4391]], "relaxed_in": "r²SCAN", "starting_structure": "a calculated one from the Alexandria database"}, "ground_state": {"method": "r²SCAN", "program": "dft", "energy_above_hull_meV_per_atom": 34}, "notes_on_the_results": {"notes": ["By their coarse meshes of k-points, the list's energies can be several meV off.", "The magnetic order is undecided, since the lowest states are too close to rank with confidence. One of them has opposed spins and no net moment, and the values are for another. Spins are parallel out to 3.05 Å, and opposed in all of the V1–V6 pairs at 3.07 Å and in none of the V3–V3 pairs at 3.08 Å.", "No state is clearly lower than this one, of those found from 93 collinear starts. The list's distances and energies, per V, are from rougher runs with fewer k-points, on the structure relaxed from parallel spins. With the two compared states relaxed and with the full k-points, this state lies 6.2 meV per V below parallel spins. The list leaves out further states, from +5.2 up.", "By our own fit to the orders' energies, the couplings compete. So a non-collinear order, which this search leaves out, is likely to be lower.", "Calculated moments can open a gap as narrow as this crystal's in one that is really a metal, as r²SCAN's do in TaSe₂, though a real gap may also be wider."]}}